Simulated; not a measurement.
{"formula": "Tl2Y2Te3Se", "space_group": "P3m1", "property": "band gap", "method": {"name": "HSE06, without phonons or spin–orbit coupling, but for the values that name the coupling", "program": "dft", "known_error": "In our tests on 56 compounds of Tl, Pb or Bi, HSE06 without spin–orbit coupling missed the measured gap by 0.5 eV on average, and was usually too wide."}, "notes": ["The change that spin–orbit coupling makes to the gap is from HSE06 made self-consistent with it.", "In our tests on 16 gaps under 4 eV, HSE06 with the coupling was 0.2 eV narrower than measured on average, and it can be 1 eV narrower in an ionic crystal."], "structure": {"cell": {"a": 4.323, "c": 16.154}, "sites": [["Tl", "1a", 0, 0, 0], ["Tl", "1b", "1/3", "2/3", 0.4872], ["Y", "1c", "2/3", "1/3", 0.231], ["Y", "1c", "2/3", "1/3", 0.7451], ["Te", "1a", 0, 0, 0.3436], ["Te", "1a", 0, 0, 0.6352], ["Te", "1b", "1/3", "2/3", 0.8565], ["Se", "1b", "1/3", "2/3", 0.1401]], "relaxed_in": "r²SCAN+rVV10", "starting_structure": "a calculated one from the Open Quantum Materials Database"}, "values": {"band_gap_eV": 1.27, "gap_type": "indirect", "valence_top_at": "Γ", "conduction_bottom_at": "M", "least_direct_gap_eV": 2.31, "least_direct_gap_at": "Γ", "band_gap_with_spin_orbit_eV": 0.98, "least_direct_gap_with_spin_orbit_eV": 2.11}, "ground_state": {"method": "r²SCAN+rVV10", "program": "dft", "energy_above_hull_meV_per_atom": 15, "band_gap_eV": 1.02, "band_gap_with_spin_orbit_eV": 0.76, "magnetic_order": "none"}, "run_times": {"this_property": ["HSE06 single point with band energies, 2 runs (8 atoms): 10 s (16 k-points, bands at 1 k-point) and 45 s (98 k-points, bands at 4 k-points) on 16 vCPUs.", "HSE06+SOC single point with band energies (8 atoms, 16 k-points, bands at 1 k-point): 1.9 min on 16 vCPUs (Intel Xeon).", "Together these used 45 vCPU-minutes."]}}